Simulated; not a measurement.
{"formula": "CdS", "space_group": "F-43m", "property": "a dopant's or impurity's charge states, levels and formation energy", "of": {"defect": "Sb on Cd's site"}, "series": ["Guests on Cd's site in CdS (F-43m)", "Sb on Cd's site in different crystals"], "results": {"r²SCAN": {"method": {"name": "r²SCAN supercell at one k-point, searched from several starting structures in PBEsol, corrected for its size, and set against HSE06's band edges, with the energies of the states that are stable or nearly so from a larger supercell of 128 atoms", "program": "VASP 6.6.1 for the supercells and the alignment of the band edges, and our DFT code for the host's permittivities, gap in HSE06 and competing phases, with our own scripts for the search, the relaxations and the size correction", "known_error": "As it's run here, against 16 measured levels of s and p elements on a site (12 in Si or Ge), this method was 0.09 eV off on average, or 7% of the gap (34% at worst), where guessing mid-gap is 31% off. That passed our mark. It gave no value for 2 more. The tests of the method as it's run here weren't blind: the calculation, and our rules for which values count, were refined after results on those cases had been seen, though nothing was fitted to them. Formation energies were checked only for 8 interstitial 3d metals in Si, and were 0.43 eV (16%) from measured ones on average, and mostly too low.", "formation_energies": "They are VASP's, all raised by 0.03 eV, which is our DFT code's difference from it on single points at a charge of +1, each with its own elements. That is because VASP's PAW files here are lighter."}, "values": {"host_band_gap_in_HSE06_eV": 2.11, "stable_charges": [3, 2, 1, 0], "further_charges_may_be_stable": true, "transition_levels": [{"charges": "+3/+2", "above_valence_band_eV": 0.19, "below_conduction_band_eV": 1.91}, {"charges": "+2/+1", "above_valence_band_eV": 0.46, "below_conduction_band_eV": 1.65}, {"charges": "+1/0", "rests_on": "the carrier's orbital in the distorted cell without it, which avoids self-interaction", "above_valence_band_eV": 1.85, "below_conduction_band_eV": 0.26, "kind": "electron localised at the defect"}], "formation_energy_with_fermi_level_at_valence_band_top_eV": {"+3": -0.97, "+2": -0.78, "+1": -0.32, "0": 1.53}, "formation_energy_with_fermi_level_in_mid_gap_eV": 0.74, "growth_for_these_energies": {"favours_the_defect": "most", "chemical_potentials_from_elements_at_0_K_eV": {"Sb": 0.0, "Cd": -1.11}, "in_equilibrium_with": ["elemental Sb", "solid Sb₂S₃ from the Materials Project"]}, "unpaired_electrons": {"+3": 0, "+2": 1, "+1": 0, "0": 1}}, "bader_charges": {"method": "Bader's partition of r²SCAN's density in our DFT code, on VASP's structures and spins, in units of e. They are usually much smaller than formal charges.", "by_the_cell's_charge": {"+3": {"guest": 1.7, "atom_that_it_replaces": 0.94, "nearest_neighbours": [{"element": "S", "count": 4, "mean_charge": -0.79, "in_the_perfect_crystal": -0.94}]}, "+2": {"guest": 1.42, "atom_that_it_replaces": 0.94, "nearest_neighbours": [{"element": "S", "count": 4, "mean_charge": -0.83, "in_the_perfect_crystal": -0.94}]}, "+1": {"guest": 1.26, "atom_that_it_replaces": 0.94, "nearest_neighbours": [{"element": "S", "count": 4, "mean_charge": -0.9, "in_the_perfect_crystal": -0.94}]}}}, "second_code": {"method": "Our DFT code repeated the stable states in r²SCAN as single points on VASP's structures and spins, with its own PAW files and its own energies of the elements. It then searched each for a lower electronic state, with the spin free and the atoms held. The structures, the band edges, any change in a larger supercell and any hydrogen-like estimate are taken from the first calculation, so those aren't checked. For a localised carrier only the closed shell at its structure was repeated, since its energy is taken from that.", "levels_above_valence_band": {"(+3/+2)": {"VASP_eV": 0.19, "dft_eV": 0.23, "difference_as_percent_of_the_gap": 1.9}, "(+2/+1)": {"VASP_eV": 0.46, "dft_eV": 0.47, "difference_as_percent_of_the_gap": 0.4}, "(+1/0)": {"VASP_eV": 1.85, "dft_eV": 1.85, "difference_as_percent_of_the_gap": 0.3}}, "formation_energy_from_the_elements_in_mid_gap": {"VASP_eV": 1.82, "dft_eV": 1.85, "difference_as_percent": 1.7}, "search_by_charge": {"+3": "It found no state more than 0.05 eV lower.", "+2": "It found no state more than 0.05 eV lower.", "+1": "It found no state more than 0.05 eV lower."}}, "g0w0": {"method": "Our DFT code ran G₀W₀ from r²SCAN, without spin–orbit coupling, on the host's own cell, with a k-mesh of 4×4×4, and on the defect's closed shells, with the supercell's 54 sites and one k-point. A closed shell's quasiparticle gives the level with the atoms held, and our own code corrects that for the cell's size, taking its charge as a point. VASP's energy of the relaxation that follows is added where an electron leaves, and subtracted where one arrives. A level that takes several electrons at once is the mean of its steps. These levels weren't converged in the cell's size or checked against measurements, and a d or f level can depend strongly on the functional from which G₀W₀ starts.", "host's_gap_eV": 2.37, "levels": {"(+3/+2)": {"r²SCAN's_level_as_percent_of_HSE06's_gap": 9, "G₀W₀'s_level_above_its_valence_band_eV": 0.39, "as_percent_of_its_gap": 17, "steps": [{"from_charge": 3, "to_charge": 2, "G₀W₀'s_level_with_the_atoms_held_eV": 1.1, "r²SCAN's_relaxation_energy_eV": 0.76, "change_in_a_larger_supercell_eV": 0.05}]}, "(+2/+1)": {"r²SCAN's_level_as_percent_of_HSE06's_gap": 22, "G₀W₀'s_level_above_its_valence_band_eV": 0.61, "as_percent_of_its_gap": 26, "steps": [{"from_charge": 1, "to_charge": 2, "G₀W₀'s_level_with_the_atoms_held_eV": 0.14, "r²SCAN's_relaxation_energy_eV": 0.43, "change_in_a_larger_supercell_eV": 0.04}]}}}}, "HSE06": {"method": {"name": "HSE06 supercell at one k-point, with the atoms relaxed from where r²SCAN left them after a search in PBEsol, and corrected for its size, with r²SCAN's changes of energy in a larger supercell of 128 atoms", "program": "Our DFT code, after the semilocal runs in VASP 6.6.1, with our own scripts for the search, the relaxations and the size correction", "known_error": "As it's run here, against 18 measured levels of s and p elements on a site (13 in Si or Ge), this method was 0.08 eV off on average, or 9% of the gap (36% at worst), and mostly too high, where guessing mid-gap is 32% off. That passed our mark. The tests of the method as it's run here weren't blind: the calculation, and our rules for which values count, were refined after results on those cases had been seen, though nothing was fitted to them."}, "values": {"host_band_gap_eV": 2.11, "stable_charges": [3, 2, 1, 0], "further_charges_may_be_stable": true, "transition_levels": [{"charges": "+3/+2", "above_valence_band_eV": 0.36, "below_conduction_band_eV": 1.74}, {"charges": "+2/+1", "above_valence_band_eV": 0.5, "below_conduction_band_eV": 1.61}, {"charges": "+1/0", "rests_on": "a hydrogen-like model with r²SCAN's band mass", "above_valence_band_eV": 2.08, "below_conduction_band_eV": 0.03, "kind": "shallow donor"}], "capture_of_a_carrier": {"charge_before": 2, "captures": "electron", "zero_phonon_line_eV": 1.61, "relaxation_energy_eV": 0.53, "mean_phonon_energy_meV": 33, "huang_rhys_factor": 16.1, "classical_barrier_to_nonradiative_capture_eV": 0.54, "emission_peak_if_radiative_eV": 1.07, "emission_width_at_300_K_eV": 0.42}}}, "DD-RSH-CAM": {"method": {"name": "DD-RSH-CAM supercell at one k-point, with the atoms relaxed from where r²SCAN left them after a search in PBEsol, and corrected for its size, with r²SCAN's changes of energy in a larger supercell of 128 atoms", "program": "Our DFT code, after the semilocal runs in VASP 6.6.1, with our own scripts for the search, the relaxations and the size correction", "known_error": "As it's run here, against 16 measured levels of s and p elements on a site (13 in Si or Ge), this method was 0.10 eV off on average, or 10% of the gap (42% at worst), and mostly too high, where guessing mid-gap is 31% off. That passed our mark. It gave no value for 2 more. The tests of the method as it's run here weren't blind: the calculation, and our rules for which values count, were refined after results on those cases had been seen, though nothing was fitted to them."}, "values": {"host_band_gap_eV": 2.68, "stable_charges": [3, 2, 1, 0], "further_charges_may_be_stable": true, "transition_levels": [{"charges": "+3/+2", "above_valence_band_eV": 0.78, "below_conduction_band_eV": 1.9}, {"charges": "+2/+1", "above_valence_band_eV": 0.91, "below_conduction_band_eV": 1.77}, {"charges": "+1/0", "above_valence_band_eV": 2.51, "below_conduction_band_eV": 0.17}]}}}, "formation_energy_from_the_elements_in_mid_gap": {"about": "The guest comes from its element at 0 K, and any atom that it replaces returns to its own, so no compound limits their chemical potentials. The Fermi level is in the middle of HSE06's gap, and each method has its own lowest charge there. The elements have r²SCAN's structures and magnetic orders in each method, but for weak moments and moves worth under 0.05 eV, and any change that r²SCAN found in a larger supercell is added in each. Unless it's noted otherwise, the r²SCAN and rev-vdW-DF2 values are VASP's, shifted by our DFT code's difference from it on single points in r²SCAN. The HSE06 value comes from the same code and supercells as its levels, with no dispersion forces. The rev-vdW-DF2 value comes from single points in VASP on r²SCAN's structures and spins, at each charge within 0.5 eV of the lowest in r²SCAN. HSE06's and rev-vdW-DF2's formation energies haven't been checked against measurements.", "r²SCAN": {"program": "VASP, shifted towards our DFT code", "charge": 1, "energy_eV": 1.85}, "HSE06": {"program": "our DFT code", "charge": 1, "energy_eV": 1.89, "by_charge_with_fermi_level_at_valence_band_top_eV": {"+3": -0.03, "+2": 0.34, "+1": 0.84}}, "rev-vdW-DF2": {"program": "VASP, shifted towards our DFT code", "charge": 1, "energy_eV": 1.44}, "agreement": {"on_the_sign": "they agree", "spread_eV": 0.45, "spread_as_percent_of_the_mean_size": 26}}, "explaining_quantities": {"about": "These are for the first supercell, and the charges that came out stable, except those whose energy is only an estimate. Each functional relaxes from the last one's structure, and stops once it's predicted to gain under 8 meV more (16 in r²SCAN, after its first step), so distances may be a few hundredths of an Å off its own minimum, or still the last one's. One k-point can split bonds that should be equal, by as much as 6% for a soft centre in a narrow gap, and so a splitting of that size doesn't show a real distortion. A guest's move off its site may be false too. Orbitals are Kohn–Sham ones at the supercell's one k-point, which misses the band edges, and count from that functional's own valence-band top with no correction for the cell's charge, so they aren't transition levels. The nearest atoms needn't all be bonded.", "host_band_edges_on_r²SCAN's_structure_with_the_mean_potentials_aligned": {"r²SCAN": {"valence_band_top_eV": 0.0, "conduction_band_bottom_eV": 1.53}, "HSE06": {"valence_band_top_eV": -0.39, "conduction_band_bottom_eV": 1.72}}, "host_static_permittivity_in_r²SCAN_principal_values": [9.1, 9.1, 9.1], "r²SCAN": {"moments_and_shares": "within VASP's atomic spheres", "nearest_atoms_of_the_replaced_atom_Å": {"S": [2.54, 2.54, 2.55, 2.55]}, "by_charge": {"+3": {"nearest_atoms_Å": {"S": [2.37, 2.37, 2.37, 2.37]}, "guest_off_its_site_Å": 0.0, "largest_move_of_a_host_atom_Å": 0.18, "the_cell's_moment_μB": 0, "highest_filled_orbital": {"eV": -0.16, "percent_on_the_guest": 0}, "lowest_empty_orbital": {"eV": 1.02, "percent_on_the_guest": 26}}, "+2": {"nearest_atoms_Å": {"S": [2.5, 2.51, 2.53, 2.53]}, "guest_off_its_site_Å": 0.03, "largest_move_of_a_host_atom_Å": 0.12, "the_cell's_moment_μB": 1, "moment_on_the_guest_μB": 0.12, "highest_filled_orbital": {"eV": 0.23, "percent_on_the_guest": 22}, "lowest_empty_orbital": {"eV": 0.79, "percent_on_the_guest": 22}}, "+1": {"no_atom_moved_in_this_functional": true, "nearest_atoms_Å": {"S": [2.58, 2.61, 2.68, 2.68]}, "guest_off_its_site_Å": 0.17, "largest_move_of_a_host_atom_Å": 0.23, "the_cell's_moment_μB": 0, "highest_filled_orbital": {"eV": 0.33, "percent_on_the_guest": 19}, "lowest_empty_orbital": {"eV": 2.39, "percent_on_the_guest": 12}}, "0": {"nearest_atoms_Å": {"S": [2.6, 2.66, 2.66, 3.12]}, "guest_off_its_site_Å": 0.77, "largest_move_of_a_host_atom_Å": 0.33, "percent_of_the_trapped_carrier_on_the_guest": 49}}}, "HSE06": {"moments_and_shares": "Hirshfeld's and Voronoi's, in our DFT code", "nearest_atoms_of_the_replaced_atom_Å": {"S": [2.54, 2.54, 2.55, 2.55]}, "by_charge": {"+3": {"nearest_atoms_Å": {"S": [2.39, 2.38, 2.39, 2.39]}, "guest_off_its_site_Å": 0.01, "largest_move_of_a_host_atom_Å": 0.19, "the_cell's_moment_μB": 0, "highest_filled_orbital": {"eV": -0.2, "percent_on_the_guest": 0}, "lowest_empty_orbital": {"eV": 1.71, "percent_on_the_guest": 19}}, "+2": {"nearest_atoms_Å": {"S": [2.5, 2.51, 2.53, 2.53]}, "guest_off_its_site_Å": 0.04, "largest_move_of_a_host_atom_Å": 0.13, "the_cell's_moment_μB": 1, "moment_on_the_guest_μB": 0.13, "highest_filled_orbital": {"eV": 0.44, "percent_on_the_guest": 18}, "lowest_empty_orbital": {"eV": 1.42, "percent_on_the_guest": 17}}, "+1": {"nearest_atoms_Å": {"S": [2.55, 2.57, 2.67, 2.67]}, "guest_off_its_site_Å": 0.17, "largest_move_of_a_host_atom_Å": 0.22, "the_cell's_moment_μB": 0, "highest_filled_orbital": {"eV": 0.53, "percent_on_the_guest": 16}, "lowest_empty_orbital": {"eV": 3.01, "percent_on_the_guest": 8}}}}, "DD-RSH-CAM": {"moments_and_shares": "Hirshfeld's and Voronoi's, in our DFT code", "nearest_atoms_of_the_replaced_atom_Å": {"S": [2.54, 2.54, 2.55, 2.55]}, "by_charge": {"+3": {"nearest_atoms_Å": {"S": [2.36, 2.36, 2.36, 2.36]}, "guest_off_its_site_Å": 0.01, "largest_move_of_a_host_atom_Å": 0.18, "the_cell's_moment_μB": 0, "highest_filled_orbital": {"eV": -0.21, "percent_on_the_guest": 0}, "lowest_empty_orbital": {"eV": 2.44, "percent_on_the_guest": 19}}, "+2": {"nearest_atoms_Å": {"S": [2.48, 2.49, 2.51, 2.51]}, "guest_off_its_site_Å": 0.05, "largest_move_of_a_host_atom_Å": 0.13, "the_cell's_moment_μB": 1, "moment_on_the_guest_μB": 0.14, "highest_filled_orbital": {"eV": 0.64, "percent_on_the_guest": 19}, "lowest_empty_orbital": {"eV": 2.15, "percent_on_the_guest": 18}}, "+1": {"nearest_atoms_Å": {"S": [2.54, 2.57, 2.67, 2.67]}, "guest_off_its_site_Å": 0.2, "largest_move_of_a_host_atom_Å": 0.24, "the_cell's_moment_μB": 0, "highest_filled_orbital": {"eV": 0.64, "percent_on_the_guest": 17}, "lowest_empty_orbital": {"eV": 3.61, "percent_on_the_guest": 11}}, "0": {"no_atom_moved_in_this_functional": true, "nearest_atoms_Å": {"S": [2.6, 2.66, 2.66, 3.12]}, "guest_off_its_site_Å": 0.77, "largest_move_of_a_host_atom_Å": 0.33, "the_cell's_moment_μB": 1, "moment_on_the_guest_μB": 0.58, "highest_filled_orbital": {"eV": 1.66, "percent_on_the_guest": 48}, "lowest_empty_orbital": {"eV": 3.54, "percent_on_the_guest": 33}}}}}, "structure": {"host": {"relaxed_in": "r²SCAN", "relaxed_by": "our DFT code", "cell": {"a": 5.878}, "sites": [["Cd", "4a", 0, 0, 0], ["S", "4c", 0.25, 0.25, 0.25]], "starting_structure": "a measured one from the Crystallography Open Database"}, "defect_in_r²SCAN": {"supercell_vectors_Å": [[-8.816, 0.0, 8.816], [0.0, 8.816, 8.816], [-8.816, 8.816, 0.0]], "the_16_nearest_atoms_from_the_guest_by_charge_Å": {"+3": [["S", 1.38, 1.36, 1.38], ["S", -1.38, 1.36, -1.37], ["S", 1.37, -1.38, -1.36], ["S", -1.36, -1.38, 1.37], ["Cd", 3.01, -3.01, 0.09], ["Cd", 3.01, -0.09, 3.01], ["Cd", 0.1, -3.01, 3.01], ["Cd", -0.1, -3.01, -3.01], ["Cd", -3.01, -3.01, -0.1], ["Cd", -3.02, -0.09, -3.02], ["Cd", -3.02, 0.11, 3.02], ["Cd", -0.1, 3.02, 3.02], ["Cd", 3.02, 3.02, -0.1], ["Cd", 3.02, 0.11, -3.03], ["Cd", 0.1, 3.02, -3.03], ["Cd", -3.03, 3.03, 0.09]], "+2": [["S", -1.44, 1.45, -1.44], ["S", 1.43, 1.48, 1.43], ["S", -1.49, -1.45, 1.46], ["S", 1.46, -1.44, -1.49], ["Cd", 2.97, -0.03, 2.97], ["Cd", 2.98, -2.97, 0.04], ["Cd", 0.04, -2.98, 2.98], ["Cd", -0.07, -2.97, -3.01], ["Cd", -3.01, -2.97, -0.07], ["Cd", -3.0, -0.04, -3.0], ["Cd", -3.02, 0.09, 2.99], ["Cd", -0.08, 3.02, 2.99], ["Cd", 2.99, 3.02, -0.09], ["Cd", 0.06, 3.01, -3.01], ["Cd", 2.99, 0.09, -3.03], ["Cd", -3.01, 3.01, 0.06]], "+1": [["S", -1.44, 1.58, -1.45], ["S", 1.43, 1.66, 1.42], ["S", 1.57, -1.38, -1.67], ["S", -1.67, -1.38, 1.57], ["Cd", -0.06, -2.82, 2.95], ["Cd", 2.96, -2.82, -0.05], ["Cd", 2.92, 0.14, 2.92], ["Cd", -0.03, -2.83, -3.05], ["Cd", -3.04, -2.84, -0.04], ["Cd", -2.97, 0.11, -2.98], ["Cd", -3.07, 0.22, 2.98], ["Cd", 2.98, 0.22, -3.07], ["Cd", -0.09, 3.14, 2.93], ["Cd", 2.94, 3.14, -0.1], ["Cd", -2.98, 3.11, 0.04], ["Cd", 0.04, 3.11, -2.99]], "0": [["S", 1.13, 2.06, 1.12], ["S", 1.29, -1.06, -2.06], ["S", -2.07, -1.07, 1.29], ["S", -1.74, 1.92, -1.74], ["Cd", -0.4, -2.45, 2.63], ["Cd", 2.63, -2.45, -0.39], ["Cd", 2.58, 0.54, 2.58], ["S", 1.07, -3.84, 1.07], ["Cd", -0.38, -2.43, -3.39], ["Cd", -3.4, -2.43, -0.39], ["S", 1.07, -0.92, 4.02], ["S", 4.03, -0.92, 1.07], ["Cd", -3.42, 0.61, 2.61], ["Cd", 2.61, 0.62, -3.42], ["Cd", -0.44, 3.51, 2.55], ["Cd", 2.55, 3.51, -0.45]]}}}, "notes": {"on all the methods": ["Charges from +3 to +1 were calculated, and 0 only with a trapped electron, in a supercell of 54 atoms whose images lie 12.5 Å apart. There, at one mean-value k-point, away from Γ, VASP relaxed 23 defect structures with PBEsol, and then, with r²SCAN, the best at each charge that the defect held. A relaxation stops, often at its first step in the second functional, once it is predicted to gain under 4 meV more in the first or 8 meV in the second (16 after its first step), and that gain is counted. One that runs out of steps may have up to 50 meV left. The size correction (after Kumagai and Oba) uses a static permittivity of 9.1. Of the structures in PBEsol, 12 began from random distortions, at charges of +3, +2 and +1. Where PBEsol left other forms near the best there, the lowest few were relaxed in r²SCAN too. That stage found no clearly lower state that is counted.", "Only the nearest neighbours are listed, so longer bonds may be left out.", "Every value leaves out spin–orbit coupling, which in r²SCAN narrows the host's gap by 0.02 eV (1%).", "The host was relaxed with its symmetry kept. On a coarser k-mesh that both codes took, VASP's gap with the supercell's PAW files differs from our DFT code's in HSE06 by −0.006 eV (−0.3%), and in DD-RSH-CAM by +0.008 eV (+0.3%).", "DD-RSH-CAM's share of exact exchange comes from the electronic permittivity in r²SCAN, and wasn't made self-consistent. Fitted to the screening in the random-phase approximation on r²SCAN's bands, its inverse range is 1.23 Å⁻¹.", "The search can still miss a lower structure. In 91 settled defects of a random sample, twelve further random starting structures at each charge that they held lowered the least energy at some Fermi level by over 0.1 eV in 11, in r²SCAN's first supercell. The median of those falls was 0.4 eV (17% of the gap), and the largest 1.9 eV. Counting unstable charges too, 27 of 424 states fell by over 0.1 eV. This record's values include no such further random structures.", "To scale any error here, 0.1 eV is 4.7% of this crystal's gap in HSE06. The tests and other runs of ours that the methods' notes cite mostly used earlier builds of the programs."], "on r²SCAN": ["Aligned by the mean electrostatic potential, HSE06's valence-band top lies 0.39 eV below r²SCAN's, and its conduction-band bottom 0.19 eV above r²SCAN's, whose gap is 1.53 eV with the supercell's settings. Unless it is said below, a deep level stays put while those edges move, so its depth changes by that edge's shift.", "With r²SCAN, VASP also relaxed the states that are stable or nearly so in a larger supercell, of 128 atoms whose images lie 16.6 Å apart, and corrected them likewise. That changed their energies by −0.04 eV at +3, 0.00 eV at +2, +0.04 eV at +1 and +0.04 eV at 0 with the electron trapped. The results include those changes, while the structures and the relaxation that follows a capture are the first cell's. Any other charge takes the change of the nearest one that was repeated without a trapped carrier. Counting from the valence-band top, the first cell alone gave (+3/+2) at 0.15 eV; (+2/+1) at 0.42 eV; (+1/0) at 1.84 eV.", "At the level (+1/0) the electron is localised on a single Sb (one with 4 S neighbours). Its energy is taken from the orbital that it fills, in the distorted cell with that orbital empty, since r²SCAN would spread it out, and moves with the conduction-band bottom from r²SCAN to HSE06. It isn't known whether the defect can turn negative, since no starting structure put a second electron into the first one's distortion.", "At a charge of +3, it has 4 S at 2.37 Å, where Cd had 4 S at 2.55 Å. At a charge of +2, with one unpaired electron and 90% of the atoms' spin on four S and one Sb, it has 4 S at 2.50 to 2.53 Å, where Cd had 4 S at 2.55 Å. At a charge of +1, it has 4 S at 2.58 to 2.68 Å, where Cd had 4 S at 2.55 Å. At a charge of 0 the defect has the localised electron. 49% of its orbital is on one Sb, with 19% on one S nearby. The Sb's 4 bonds to S, of 2.58 to 2.68 Å, change by between −0.02 and +0.53 Å. The Sb moves 0.56 Å relative to those neighbours.", "Of that relaxation, 0.11 eV is the correction for the cell's size, mostly for the ions' polarisation beyond it. The motion and its forces are only those within the cell. By the forces that set off that motion, the phonons' mean energy is 34 meV, and so the Huang–Rhys factor is 16. That makes the band 0.32 eV wide at half its height in the cold, and 0.42 eV at 300 K. The two states' parabolas cross 0.57 eV up, which is the classical barrier to capture without light. Any error in HSE06's gap passes into these energies. Stiff modes rule the phonons' mean energy, so the Huang–Rhys factor is a lower bound. In our tests of an earlier version of this method in GaN, emission peaks were 0.15 to 0.9 eV too low, or 4 to 26% of its gap.", "No run was made at a negative charge, since the search stops where PBEsol shows no level of the defect's own for more electrons, so such a state isn't ruled out. That near the valence-band top, and at so high a charge, (+3/+2) may not lie in the gap at all, given the error of the correction for the cell's size.", "With the Fermi level less than 0.39 eV above the valence-band top its energy is below zero, so it would form until it had pushed the Fermi level back.", "The size correction reaches 2.0 eV in the first supercell, so the energy at a charge of +3 is less sure. The level (+3/+2) lies inside r²SCAN's own valence band, and would leave the gap if it moved with that edge to HSE06's.", "The chemical potentials rest on energies at 0 K in r²SCAN, by our DFT code, of the elements, the host and any competing phases, each relaxed within its symmetry and searched for lower magnetic states in small cells. Those phases were picked from lists of known and predicted crystals by earlier calculations and learned potentials' estimates, so one may have been missed. Unmeasured cells that seem to be only the host with a little of the guest weren't counted."], "on HSE06": ["Our DFT code then relaxed the perfect cell and four of the defect's structures in HSE06, on the same lattice. The perfect cell's atoms hardly moved. The valence-band top is the perfect cell's highest level, moved by HSE06's step from its k-point to the true top, and the gap of 2.1 eV is HSE06's by our DFT code.", "At each structure's end our DFT code searched for a lower electronic state, with the net spin free. The atoms were held in that search, so it can miss a state that is lower only once they have moved. For the states that count it found none more than 0.03 eV lower.", "With r²SCAN, VASP also relaxed the states that are stable or nearly so in a larger supercell, of 128 atoms whose images lie 16.6 Å apart, and corrected them likewise. That changed their energies by −0.04 eV at +3, 0.00 eV at +2, +0.04 eV at +1 and +0.04 eV at 0. HSE06 wasn't run in that cell, and its energies at those charges are given the same changes. Any other charge takes the change of the nearest one that was repeated without a trapped carrier. Where its own electron is spread and not trapped, that state takes the change of the one without it.", "As the Fermi level rises through the gap, the defect's charge goes from +3 to +2, then +1, then 0. (+3/+2) lies 0.36 eV above the valence-band top and 1.74 eV below the conduction-band bottom. (+2/+1) lies 0.50 eV above the valence-band top and 1.61 eV below the conduction-band bottom. (+1/0) is shallow: no deeper state of its electron was found, and a hydrogen-like model with a calculated band mass of 0.17 free-electron masses binds it by roughly 0.027 eV. No negative state was found to be stable in the gap (but no starting structure put a second electron into the first one's distortion).", "Counting from the valence-band top, the study from r²SCAN's energies, in the same gap, has (+3/+2) at 0.19 eV; (+2/+1) at 0.46 eV; (+1/0) at 1.85 eV. That study's energy at a charge of 0 isn't plain r²SCAN's, whose self-interaction tends to spread a carrier. The trapped electron's energy is taken from its orbital, as calculated in the same structure without that carrier.", "At a charge of +3, it has 4 S at 2.39 Å, where Cd had 4 S at 2.55 Å. At a charge of +2, with one unpaired electron and 84% of the atoms' spin on four S and one Sb, it has 4 S at 2.50 to 2.53 Å, where Cd had 4 S at 2.55 Å. At a charge of +1, it has 4 S at 2.55 to 2.67 Å, where Cd had 4 S at 2.55 Å.", "The defect's own relaxation in HSE06 gained 0.01 eV at +3, 0.00 eV at +2, 0.01 eV at +1 and 0.00 eV at 0.", "At a charge of +2 the defect can capture an electron from the conduction-band bottom, which frees 1.61 eV. The atoms then move, by 3.6 amu^½ Å in mass-weighted distance, and give 0.53 eV to phonons, so the emission peaks at 1.07 eV. Of that relaxation, 0.11 eV is the correction for the cell's size, mostly for the ions' polarisation beyond it. The motion and its forces are only those within the cell. By the forces that set off that motion, the phonons' mean energy is 33 meV, and so the Huang–Rhys factor is 16. That makes the band 0.31 eV wide at half its height in the cold, and 0.42 eV at 300 K. The two states' parabolas cross 0.54 eV up, which is the classical barrier to capture without light. Any error in HSE06's gap passes into these energies. Stiff modes rule the phonons' mean energy, so the Huang–Rhys factor is a lower bound. This hybrid's light, as it's calculated here, wasn't checked against measurement.", "No run was made at a negative charge, since the search stops where PBEsol shows no level of the defect's own for more electrons, so such a state isn't ruled out.", "A shallow level's depth isn't the hybrid's own, since the model takes the mass and permittivity that the study in r²SCAN used. The charge +2 is stable by only 0.07 eV, which is within this method's error, so it may not be stable at all."], "on DD-RSH-CAM": ["Our DFT code then relaxed the perfect cell and four of the defect's structures in DD-RSH-CAM, on the same lattice. The perfect cell's atoms hardly moved. The valence-band top is the perfect cell's highest level, moved by DD-RSH-CAM's step from its k-point to the true top, and the gap of 2.7 eV is DD-RSH-CAM's by our DFT code. DD-RSH-CAM's share of exact exchange falls from 100% at short range to 18% at long range, which is the inverse of the crystal's electronic permittivity, and is half way between at 0.4 Å.", "At each structure's end our DFT code searched for a lower electronic state, with the net spin free. The atoms were held in that search, so it can miss a state that is lower only once they have moved. For the states that count it found none more than 0.03 eV lower.", "With r²SCAN, VASP also relaxed the states that are stable or nearly so in a larger supercell, of 128 atoms whose images lie 16.6 Å apart, and corrected them likewise. That changed their energies by −0.04 eV at +3, 0.00 eV at +2, +0.04 eV at +1 and +0.04 eV at 0. DD-RSH-CAM wasn't run in that cell, and its energies at those charges are given the same changes. Any other charge takes the change of the nearest one that was repeated without a trapped carrier. Where its own electron is spread and not trapped, that state takes the change of the one without it.", "No negative state was found to be stable in the gap (but no starting structure put a second electron into the first one's distortion).", "Counting from the valence-band top, the study from r²SCAN's energies, in HSE06's gap of 2.1 eV, has (+3/+2) at 0.19 eV; (+2/+1) at 0.46 eV; (+1/0) at 1.85 eV. That study's energy at a charge of 0 isn't plain r²SCAN's, whose self-interaction tends to spread a carrier. The trapped electron's energy is taken from its orbital, as calculated in the same structure without that carrier.", "At a charge of +3, it has 4 S at 2.36 Å, where Cd had 4 S at 2.55 Å. At a charge of +2, with one unpaired electron and 84% of the atoms' spin on four S and one Sb, it has 4 S at 2.48 to 2.51 Å, where Cd had 4 S at 2.55 Å. At a charge of +1, it has 4 S at 2.54 to 2.67 Å, where Cd had 4 S at 2.55 Å. At a charge of 0, with one unpaired electron and 58% of the atoms' spin on one Sb, it has 4 S at 2.60 to 3.12 Å, where Cd had 4 S at 2.55 Å, and lies 0.8 Å off the site.", "The defect's own relaxation in DD-RSH-CAM gained 0.01 eV at +3, 0.01 eV at +2, 0.02 eV at +1 and 0.00 eV at 0.", "Of that relaxation, 0.11 eV is the correction for the cell's size, mostly for the ions' polarisation beyond it. The motion and its forces are only those within the cell. By the forces that set off that motion, the phonons' mean energy is 34 meV, and so the Huang–Rhys factor is 18. That makes the band 0.34 eV wide at half its height in the cold, and 0.45 eV at 300 K. The two states' parabolas cross 0.55 eV up, which is the classical barrier to capture without light. Any error in DD-RSH-CAM's gap passes into these energies. Stiff modes rule the phonons' mean energy, so the Huang–Rhys factor is a lower bound. This hybrid's light, as it's calculated here, wasn't checked against measurement.", "No run was made at a negative charge, since the search stops where PBEsol shows no level of the defect's own for more electrons, so such a state isn't ruled out.", "The charge +2 is stable by only 0.07 eV, which is within this method's error, so it may not be stable at all."]}, "run_times": ["HSE06 single point, with a search for lower states, in our DFT code, 2 runs (54 atoms): 143 to 160 s each on 8 vCPUs (AMD EPYC, Intel Xeon).", "HSE06 relaxation, with a search for lower states, in our DFT code, 5 runs (54 atoms): 67 to 580 s each on 8 vCPUs (AMD EPYC, Intel Xeon).", "HSE06 band edges of the host in our DFT code (2 atoms): 5 s on 16 vCPUs (AMD EPYC).", "DD-RSH-CAM single point, with a search for lower states, in our DFT code, 2 runs (54 atoms): 126 to 201 s each on 8 vCPUs (AMD EPYC).", "DD-RSH-CAM relaxation, with a search for lower states, in our DFT code, 5 runs (54 atoms): 152 to 1,756 s each on 8 vCPUs (AMD EPYC, Intel Xeon).", "DD-RSH-CAM band edges of the host in our DFT code (2 atoms): 7 s on 16 vCPUs (AMD EPYC).", "HSE06 single point of a reference in our DFT code, 2 runs (2 atoms): 17 to 18 s each on 8 vCPUs (AMD EPYC).", "r²SCAN single point, with a search for lower states, in our DFT code, 5 runs (54 atoms): 43 to 213 s each on 8 vCPUs (AMD EPYC, Intel Xeon).", "r²SCAN single point of a reference in our DFT code, 2 runs (2 atoms): 5 s each on 8 vCPUs (AMD EPYC).", "G₀W₀ of the host in our DFT code (2 atoms): 7 s on 16 vCPUs (AMD EPYC).", "G₀W₀ of a doped supercell in our DFT code, 2 runs (54 atoms): 88 to 181 s each on 16 vCPUs (Intel Xeon)."]}